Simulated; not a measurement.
{"formula": "V6Mn5Ru", "space_group": "Immm", "property": "Bader charges", "method": {"name": "r²SCAN, with Bader's analysis of the density", "program": "our DFT code", "known_error": "In our tests on over 100 crystals, our DFT code's and VASP's mean charges of an element differed by 0.01 e in the median, and by about 0.3 e at most, in perchlorates, where our DFT code's match a calculation with all the electrons."}, "notes": ["Sites are numbered by element in the order of the structure's list, and are given only where an element's atoms differ by 0.05 e or more.", "A Bader charge is not an oxidation state: in a salt it's usually smaller, and in an alloy it also counts how the atoms share the space.", "Our own script averages the atoms' charges, and gives any maximum of the density on a bond between two like atoms of a non-metal or metalloid to those atoms.", "Electrons between the atoms, as in an electride, count as an atom's unless the density has a maximum there.", "The remaining notes are on the crystal's structure and ground state.", "r²SCAN can give a metal moments that are too large, or that the real one lacks, and can choose the wrong order.", "r²SCAN's large moments on V made several metals' volumes over 5% too large in our tests."], "caution": "The crystal's structure or ground state is in some doubt; see the notes after the results.", "values": {"mean_charges_e": {"V": 0.68, "Mn": -0.51, "Ru": -1.56}, "charges_of_unlike_sites_e": {"V1": 0.73, "V2": 0.66, "Mn1": -0.48, "Mn2": -0.57, "Mn3": -0.46}, "mean_basin_volumes_Å3": {"V": 11.3, "Mn": 14.6, "Ru": 19.8}}, "structure": {"cell": {"a": 4.232, "b": 5.979, "c": 12.696}, "sites": [["V", "4g", 0, 0.249, 0], ["V", "8l", 0, 0.2503, 0.3334], ["Mn", "2b", 0, 0.5, 0.5], ["Mn", "4i", 0, 0, 0.1668], ["Mn", "4j", 0.5, 0, 0.3324], ["Ru", "2c", 0.5, 0.5, 0]], "relaxed_in": "r²SCAN", "starting_structure": "a calculated one from the Alexandria database"}, "ground_state": {"method": "r²SCAN", "program": "our DFT code", "energy_above_hull_meV_per_atom": 2, "magnetic_order": "ferrimagnetic"}, "notes_on_the_results": {"notes": ["The remaining notes are on the crystal's structure and ground state.", "The ground state leaves out spin–orbit coupling, which is strong on Ru, and can change or remove the moments, and with them the order and any gap."]}, "run_times": {"this_property": ["Our DFT code, r²SCAN single point with Bader charges (12 atoms, 540 k-points, spin-polarised): 52 s on 16 vCPUs (AMD EPYC)."]}}